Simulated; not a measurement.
{"formula": "BaCoOsO6", "space_group": "P312", "property": "effective masses", "method": {"name": "r²SCAN+U without spin–orbit coupling or phonons, as the bare bands' conductivity masses, averaged over each edge's carriers at 300 K", "program": "The DFT code and BoltzTraP2 26.3.1"}, "notes": ["A carrier's mass is the harmonic mean over directions.", "The distance to the next band is the least at one k-point, among the states within 0.1 eV of the edge.", "The masses are averaged over magnetic domains.", "Spin–orbit coupling on its heavy atoms can change the masses markedly.", "The moments are held in their order, which a real crystal may have lost at 300 K. Another order, even of nearly the same energy, can halve or double a heavy mass.", "These masses can depend strongly on the U, and with the same U two codes differed by a quarter in one of our tests. Real carriers in such a crystal may hop as small polarons, which are left out.", "The remaining notes are on the crystal's structure and ground state.", "With spin–orbit coupling a gap in r²SCAN+U is usually too narrow, so it needn't be nearer the real one than the gap without.", "The magnetic orders were compared without spin–orbit coupling, which is strong on Os, and can change which is lowest.", "r²SCAN+U can choose the wrong magnetic order, or give one to a crystal that really has none."], "caution": "Some of these results are doubtful; see the notes after them.", "values": {"electron_mass_mₑ": 5.0, "electron_masses_by_direction_mₑ": {"in the ab plane": 4.3, "along c": 7.1}, "electron_density_of_states_mass_mₑ": 5.8, "effective_density_of_conduction_states_at_300_K_per_cm3": 3.5e+20, "distance_to_the_next_conduction_band_of_its_spin_eV": 0.0, "hole_mass_mₑ": 12, "hole_masses_by_direction_mₑ": {"in the ab plane": 11, "along c": 14}, "hole_density_of_states_mass_mₑ": 10, "effective_density_of_valence_states_at_300_K_per_cm3": 8.1e+20, "distance_to_the_next_valence_band_of_its_spin_eV": 0.63}, "structure": {"cell": {"a": 5.085, "c": 5.664}, "sites": [["Ba", "1a", 0, 0, 0], ["Co", "1d", "1/3", "2/3", 0.5], ["Os", "1f", "2/3", "1/3", 0.5], ["O", "6l", -0.0006, 0.3942, 0.6864]], "relaxed_in": "r²SCAN+U (U = 2.3 eV on Co)", "starting_structure": "a calculated one from the Alexandria database"}, "ground_state": {"method": "r²SCAN+U", "program": "dft", "energy_above_hull_meV_per_atom": 27, "magnetic_order": "antiferromagnetic"}, "notes_on_the_results": {"notes": ["The gap of these bands, 0.73 eV, is well under HSE06's, 1.79, but HSE06 can overstate the gaps of such compounds, so either may be the nearer.", "The magnetic cell is twice as large as the crystal's primitive cell. That folds the bands, so the next band can be the same one, brought from another wavevector.", "The remaining notes are on the crystal's structure and ground state.", "The crystal has moments on Os, which has no U, and in our tests on such compounds the gap in r²SCAN+U was typically a third of HSE06's."], "on_the_method": {"known_error": "We have no test on magnets or on bands as narrow as its electrons' and holes', whose masses depend strongly on the functional and the U, and whose real carriers often hop as small polarons."}}, "run_times": {"this_property": ["r²SCAN+U single point with band energies, 6 runs (18 atoms, 256 k-points, spin-polarised): from 24 s (bands at 15 k-points) to 90 s (bands at 320 k-points) on 16 vCPUs, summing to 6.1 min.", "BoltzTraP2, band interpolation and Boltzmann transport (18 atoms, 12 bands, 330 irreducible k-points): 12 s on 4 vCPUs (AMD EPYC).", "Together these used 99 vCPU-minutes."]}}